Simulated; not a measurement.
{"formula": "Hg3RuO2F6", "space_group": "P-3m1", "property": "Mössbauer parameters", "of": {"nucleus": "99Ru"}, "method": {"name": "r²SCAN+rVV10", "program": "dft", "known_error": "In our tests its isomer shifts missed 11 measured ones by 0.06 mm/s on average, of a range of 1.9."}, "notes": ["The parameters are for atoms at rest. Velocities are for the γ ray of 89.4 keV. The coupling is eQVzz, for the excited level's tabulated quadrupole moment Q of +231 mb (Stone, IAEA, INDC(NDS)-0833, 2021).", "The hyperfine field rests on the calculated magnetic order, leaves out its orbital and dipolar parts, which can be as large, and isn't given as a value. In our tests on two oxides, with parallel spins, it was 0.9 and 2.9 times the measured one.", "The isomer shift is against Ru metal, from the density at the nucleus by a straight line that is fitted to the measured shifts of 11 sites. Four of those are complex ions, which we calculated in salts of our own choice. We haven't compared this nucleus's calculated couplings with measured ones.", "Spin–orbit coupling is left out, which can move the gradients at and beside Hg. In our tests it moved some heavy elements' by next to nothing, and Bi's in Bi₂Se₃ by over half.", "The gradients are those of the magnetic state, whose order, uneven filling of the orbitals or slight distortion can give a site a gradient or an asymmetry that the structure's symmetry forbids.", "The gradient at Ru depends on how its open d shell is filled, which spin–orbit coupling, left out here, can change. In our tests on four salts of Fe with nearly degenerate d orbitals, the splittings were mostly 1.6 to 3 times too large.", "The remaining notes are on the crystal's structure and ground state.", "The ground state's two gaps alone don't show whether spin–orbit coupling has inverted the bands.", "Without a U, the gap in r²SCAN+rVV10 of a compound with moments on an open d shell can be several times too narrow.", "With spin–orbit coupling a gap in r²SCAN+rVV10 is usually too narrow, unless the bands are inverted, so it needn't be nearer the real one than the gap without.", "The magnetic orders were compared without spin–orbit coupling, which is strong on Ru, and can change which is lowest.", "r²SCAN+rVV10 can choose the wrong magnetic order, or give one to a crystal that really has none."], "values": {"sites": {"Ru": {"isomer_shift_mm_per_s": -0.34, "quadrupole_coupling_mm_per_s": -1.94, "Vzz_1e21_V_per_m2": -25.0, "asymmetry": 0, "Vzz_axis": "along c", "contact_hyperfine_field_T": null}}}, "structure": {"cell": {"a": 6.85, "c": 4.919}, "sites": [["Hg", "3e", 0.5, 0, 0], ["Ru", "1b", 0, 0, 0.5], ["O", "2d", "1/3", "2/3", 0.1141], ["F", "6i", 0.136, 0.864, 0.7134]], "relaxed_in": "r²SCAN+rVV10", "starting_structure": "a calculated one, made by putting other elements into a structure from the Materials Project or the Crystallography Open Database and relaxing it with the learned potential PET-OMat"}, "ground_state": {"method": "r²SCAN+rVV10", "program": "dft", "energy_above_hull_meV_per_atom": 104, "magnetic_order": "antiferromagnetic"}, "notes_on_the_results": {"notes": ["At Ru the calculation gives a contact hyperfine field of size 43.2 T.", "By Löwdin's projections, Ru's d orbitals hold 5.84 electrons, and dxy + dx²−y² − (dxz + dyz)/2 − dz² is −0.70, with z along the axis of Vzz. These counts move charge from anions to cations, so they compare only between sites with like neighbours, and to about 0.03 electron. A positive imbalance makes Vzz more positive, but uneven p orbitals, which aren't counted, often outweigh it."]}, "run_times": {"this_property": ["r²SCAN+rVV10 single point with electric field gradients (24 atoms, 144 k-points, spin-polarised): 34 s on 16 vCPUs (Intel Xeon).", "r²SCAN+rVV10 single point (24 atoms, 144 k-points, spin-polarised): 55 s on 16 vCPUs (Intel Xeon).", "Together these used 24 vCPU-minutes."]}}